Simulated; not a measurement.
{"formula": "LaYGe", "space_group": "I4/mmm", "property": "electric field gradients and quadrupole couplings", "method": {"name": "r²SCAN", "program": "dft", "known_error": "In our tests on 74 crystals, none a known magnet or with a U, 83 quadrupole couplings lay typically 10% from the measured ones, but small ones can be far off, and in four salts with nearly degenerate d orbitals Fe's Mössbauer splittings were mostly 1.6 to 3 times too large."}, "notes": ["The gradients are for atoms at rest. Vzz is the tensor's principal value of largest size. A coupling is the size of eQVzz/h, for the isotope's tabulated quadrupole moment Q (Stone, IAEA, INDC(NDS)-0833, 2021).", "The gradients are those of the magnetic state, whose order, uneven filling of the orbitals or slight distortion can give a site a gradient or an asymmetry that the structure's symmetry forbids. Where it makes a site's atoms differ, the largest is given. An NQR line leaves out the hyperfine field of that order, which would split it.", "The remaining notes are on the crystal's structure and ground state.", "r²SCAN can give a metal moments that are too large, or that the real one lacks, and can choose the wrong order."], "caution": "Some of these results are doubtful; see the notes after them.", "values": {"sites": {"La": {"Vzz_1e21_V_per_m2": -1.09, "asymmetry": 0.0, "Vzz_axis": "along c (towards a neighbouring Ge)", "isotope": "139La", "quadrupole_coupling_size_MHz": 5.44, "highest_NQR_line_MHz": 1.17}, "Y": {"Vzz_1e21_V_per_m2": 7.04, "asymmetry": 0.76}, "Ge": {"Vzz_1e21_V_per_m2": -2.11, "asymmetry": 0.0, "isotope": "73Ge", "quadrupole_coupling_size_MHz": 10.0, "highest_NQR_line_MHz": 1.67}}}, "structure": {"cell": {"a": 4.541, "c": 16.719}, "sites": [["La", "4e", 0, 0, 0.181], ["Y", "4c", 0, 0.5, 0], ["Ge", "4e", 0, 0, 0.3748]], "relaxed_in": "r²SCAN", "starting_structure": "a calculated one from the Alexandria database"}, "ground_state": {"method": "r²SCAN", "program": "dft", "energy_above_hull_meV_per_atom": 36, "magnetic_order": "ferromagnetic"}, "notes_on_the_results": {"notes": ["At Y and Ge, a coarser mesh of k-points may change the gradient by up to a quarter, or by 0.04 × 10²¹ V/m² where it is small."]}, "run_times": {"this_property": ["r²SCAN single point with electric field gradients, 2 runs (6 atoms, spin-polarised): 22 s (1,125 k-points) and 45 s (2,352 k-points) on 16 vCPUs (AMD EPYC)."]}}